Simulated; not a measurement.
{"formula": "CuFeS2", "space_group": "I-42d", "property": "sound speeds, the Debye temperature, and rough estimates of the thermal conductivity", "method": {"name": "Christoffel's equation for sound, starting from the crystal as relaxed in LDA", "program": "dft", "run_in": "LDA", "by_quantity": ["Debye temperature, longitudinal speed of sound, transverse speed of sound: LDA, from the elastic constants"], "in_general": "The elastic constants, from strained cells in the ground state's own method, give the speeds and the Debye temperature. Cahill's model gives the conductivity of a glass, and Slack's formula a rough one for the crystal, with no scattering calculated and the anharmonicity guessed from Poisson's ratio. In our test on 51 measured crystals, with r²SCAN's elastic constants, Slack's was typically off by a factor of 2.6, either way. The ground state's own program gives the stresses. Our own scripts fit the elastic constants to them, and apply the published formulas.", "caveats": ["The ground state's runs didn't search the filling of the open d or f shell, so a state of lower energy, perhaps with a gap, may have been missed."]}, "structure": {"cell": {"a": 5.035, "c": 10.024}, "sites": [["Cu", "4a", 0, 0, 0], ["Fe", "4b", 0, 0, 0.5], ["S", "8d", 0.2659, 0.25, 0.125]], "relaxed_in": "LDA", "starting_structure": "a measured one from the Crystallography Open Database"}, "values": {"longitudinal_sound_speed_of_a_polycrystal_in_km/s": 4.62, "shear_sound_speed_of_a_polycrystal_in_km/s": 2.07, "Debye_mean_of_the_sound_speeds_in_km/s": 2.32, "highest_sound_speed_in_any_direction_in_km/s": 4.81, "lowest_sound_speed_in_any_direction_in_km/s": 1.54, "acoustic_impedance_of_a_polycrystal_in_MRayl": 22.2, "Debye_temperature_from_the_elastic_constants_in_K": 275, "least_lattice_thermal_conductivity_at_300_K_by_Cahill's_model_in_W/(m_K)": 0.71, "lattice_thermal_conductivity_at_300_K_by_Slack's_formula_in_W/(m_K)": null}, "notes_on_the_results": {"notes": ["Sound, from the elastic constants by the DFT code's LDA: in a polycrystal 4.62 km/s lengthwise and 2.07 in shear, from a bulk modulus of 75.0 GPa, a shear modulus of 20.6 GPa and a density of 4.80 g/cm³. Its acoustic impedance is 22.2 MRayl.", "The three waves' speeds in km/s are 4.37, 2.42 and 2.28 along a; 4.52, 2.42 and 2.42 along c. Over all directions they range from 1.54 to 4.81.", "Debye temperature: 275 K, from a mean speed of 2.32 km/s, which is over the single crystal's directions and weights the slowest waves most.", "Cahill's model gives 0.71 W/(m K) at 300 K for the conductivity that its lattice would have as a glass, which is roughly the least that it could have.", "In LDA it is a metal, whose electrons carry and scatter heat, so Slack's estimate is left out."]}, "run_times": {"this_calculation": ["LDA relaxation in a fixed cell for the elastic constants, 5 runs (8 atoms, 14×14×14 k-mesh, spin-polarised): from 2.9 min (3 steps) to 12 min (6 steps) on 16 vCPUs, summing to 35 min."]}}